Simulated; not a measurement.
{"formula": "RbSe3S", "space_group": "P-1", "property": "spin–orbit splittings at the band edges", "method": {"name": "r²SCAN with spin–orbit coupling", "program": "dft", "known_error": "In our tests on 11 semiconductors with no atom heavier than tellurium, r²SCAN's split-off energies were typically 5% under the measured ones (in Carrier and Wei, arXiv:cond-mat/0403409), while its gaps are usually too narrow, and its spin splittings have had only one test against measurement (Sakano et al., arXiv:1205.3005)."}, "notes": ["The bands, and so the gap, were made self-consistent with spin–orbit coupling, with no atom moved.", "The crystal has an inversion, which with time reversal keeps every level twofold, so no band's spins are split.", "Coordinates of k are in the reciprocal axes of the conventional cell."], "caution": "The crystal's structure or ground state is in some doubt; see the notes after the results.", "structure": {"cell": {"a": 6.119, "b": 6.681, "c": 8.327, "alpha": 98.4, "beta": 109.84, "gamma": 91.95}, "sites": [["Rb", "2i", 0.1696, 0.2406, 0.3317], ["Se", "2i", 0.1132, 0.7124, 0.1702], ["Se", "2i", 0.2374, 0.768, 0.469], ["Se", "2i", 0.487, 0.7461, 0.1277], ["S", "2i", 0.4103, 0.68, 0.8602]], "relaxed_in": "r²SCAN+rVV10", "starting_structure": "a calculated one from the Alexandria database"}, "values": {"r²SCAN_gap_without_the_coupling_eV": 0.12, "r²SCAN_gap_with_the_coupling_eV": 0.12, "valence_top_at": "Γ", "conduction_bottom_at": "zone-boundary point k = (0.5, 0.5, −0.5)", "valence_spin_splitting_meV": 0, "valence_spin_splitting_coefficient_α_eV_Å": 0, "conduction_spin_splitting_meV": 0, "conduction_spin_splitting_coefficient_α_eV_Å": 0}, "ground_state": {"method": "r²SCAN+rVV10", "program": "dft", "energy_above_hull_meV_per_atom": 77, "magnetic_order": "none"}, "notes_on_the_results": {"notes": ["Without the coupling, neither edge is a threefold level that lies clear of the other bands, so no split-off energy is given.", "The remaining notes are on the crystal's structure and ground state.", "The crystal's relaxation moved far from the starting structure.", "In r²SCAN+rVV10, a gap as narrow as this crystal's is often half the real one, or less."]}, "run_times": {"this_property": ["r²SCAN single point (10 atoms, 32 k-points): 11 s on 4 vCPUs (Intel Xeon).", "r²SCAN single point (10 atoms, 144 k-points): 16 s on 16 vCPUs (Intel Xeon).", "r²SCAN single point with band energies, 3 runs (10 atoms, 80 k-points): from 8 s (bands at 15 k-points) to 16 s (bands at 197 k-points) on 16 vCPUs (Intel Xeon), summing to 33 s.", "r²SCAN+SOC single point with band energies (10 atoms, 48 k-points, with a search for the band edges over many further k-points): 21 s on 16 vCPUs (Intel Xeon).", "Together these used 19 vCPU-minutes."]}}